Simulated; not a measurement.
{"formula": "Nd12Re5C15", "space_group": "P-62m", "property": "optical response and colour of a metal", "method": {"name": "r²SCAN", "program": "our DFT code", "known_error": "In our tests on 21 metals, its reflectance near 633 nm missed the measured one by 4 percentage points in the median, but by 19 to 28 in copper, TiN and AuAl₂, and in an earlier test by 38 in VN."}, "notes": ["The spectrum is that of independent particles, without local fields or spin–orbit coupling. The free electrons' damping isn't calculated, but taken as 0.1 eV. The transitions between bands are smeared by 0.1 eV, and their lifetimes, which would smooth peaks and dips, are left out.", "A reflectance is a flat surface's at normal incidence, and the colour is that of its mirror reflection in daylight. They and ε are means over polarisations. The film is free-standing and has that mean ε, and the sunlight is AM1.5G. The sphere is far smaller than the wavelength, and a value for a range is a mean over photon energy. The dip is the lowest clear local minimum from 390 to 750 nm, and its place is only rough.", "The 4f electrons of Nd are held in the core, so every transition from or to them is missing.", "The lowest plasmon is taken as the first energy at which ε₁ rises through zero with an ε₂ under 2, or under 5 if that zero is sharp. The strongest peak of energy loss can lie far higher. Over 8 eV ε₁ often grazes zero, so the plasmon can be many eV wide, and another zero could have counted. Its energy hasn't been tested against measurement.", "The remaining notes are on the crystal's structure and ground state.", "Nd is calculated as trivalent, with its 4f electrons held in the core, so their moment and levels are left out. Its PAW file is pslibrary's, regenerated with an added f projector that was set by agreement with VASP.", "The ground state's values with spin–orbit coupling are our DFT code's without it, plus the changes that VASP finds in r²SCAN, since our DFT code can't add it with our PAW files that hold 4f electrons in the core."], "values": {"unscreened_plasma_energy_of_free_electrons_eV": 1.2, "least_unscreened_plasma_energy_over_polarisations_eV": 0.97, "polarisation_of_plasmon_and_onset": "along c", "lowest_plasmon_eV": 14.57, "interband_onset_eV": null, "reflectance_percent": {"450 nm": 42, "550 nm": 42, "633 nm": 44, "650 nm": 44}, "permittivity_at_633_nm": {"ε1": 8.4, "ε2": 15}, "dip_in_reflectance": {"wavelength_nm": 580, "reflectance_percent": 41}, "interband_ε2": {"0.5 eV": 13, "0.75 eV": 12, "1 eV": 11, "1.25 eV": 13, "1.5 eV": 16, "2 eV": 14, "3 eV": 15, "5 eV": 8.6}, "colour_CIELAB": {"L*": 71, "a*": 0, "b*": 0, "C*": 0}, "sunlight_absorbed_by_an_opaque_piece_percent": 57, "daylight_through_a_10_nm_film_percent": 31, "width_of_hyperbolic_range_eV": 0.0, "absorption_of_a_small_sphere_in_water_um2_per_um3": {"400 to 700 nm": 12, "700 to 1350 nm": 3.7}, "mean_interband_ε2_from_800_to_2500_nm": 12}, "structure": {"cell": {"a": 11.004, "c": 5.349}, "sites": [["Nd", "3f", 0.2057, 0, 0], ["Nd", "3f", 0.5777, 0, 0], ["Nd", "6k", 0.1867, 0.4573, 0.5], ["Re", "2c", "1/3", "2/3", 0], ["Re", "3g", 0.847, 0, 0.5], ["C", "3g", 0.2058, 0, 0.5], ["C", "3g", 0.5496, 0, 0.5], ["C", "3g", 0.6722, 0, 0.5], ["C", "6j", 0.1901, 0.4757, 0]], "relaxed_in": "r²SCAN", "starting_structure": "a calculated one from the Materials Project"}, "ground_state": {"method": "r²SCAN", "program": "our DFT code", "energy_above_hull_meV_per_atom": 0, "magnetic_order_without_4f_moments": "none"}, "notes_on_the_results": {"notes": ["The free electrons' plasma energy is 1.20 eV (1.0 across c and 1.6 along c). The plasmon is given for light polarised along c, where the crystal conducts best. That polarisation's ε₁ first rises through zero at 0.57 eV, but with an ε₂ of 8.5 that is too damped to count as a plasmon. The lowest zero that is sharp, or has little loss, is the plasmon at 14.57 eV.", "Up to 8 eV, the mean ε₂ of the transitions between bands has a local peak of 16 at 1.6 eV. For light polarised along c, the ε₂ of the transitions between bands is already over 1 at 0.3 eV, the lowest energy that is looked at, so no onset is given. A clear window, in which it stays under 1 just above the plasmon, is looked for only where the plasmon lies under 5 eV.", "At 633 nm, depending on the polarisation, it reflects 47% across c and 39% along c, a contrast of 8 points.", "The absorption of a small sphere of it in water has no strong, clear peak between 0.5 and 5 eV, but rises to 48 μm² per μm³ by 5 eV. The sphere's plasmon needs ε₁ near −3.5 and a small ε₂.", "From 6.11 eV to 6.60 eV, ε₁ is negative for one polarisation and positive for another, and that is the widest of several such stretches. But to count as hyperbolic it has to be larger in size than ε₂ in both, and no such range is 0.05 eV wide. Within that stretch it comes nearest at 6.24 eV, where ε is −0.20 + 7.0i across c and 0.27 + 6.3i along c."]}, "run_times": {"this_property": ["Our DFT code, r²SCAN single point with independent-particle optics (32 atoms, 128 k-points, 384 bands, k·p interpolation between the k-points): 2.3 min on 16 vCPUs (AMD EPYC)."]}}